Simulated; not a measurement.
{"formula": "TaNbPd4", "space_group": "Pmmm", "property": "plasma frequency and Fermi velocity", "method": {"name": "r²SCAN", "program": "The DFT code and BoltzTraP2 26.3.1", "known_error": "In our tests on 28 metals, its plasma frequencies missed the measured ones by 13% in the median and were mostly too high, most of all in the magnets Fe and FeSn, at 1.7 and 2.6 times the measured."}, "notes": ["BoltzTraP2 interpolated the bands from 371 irreducible k-points. The sums over the Fermi surface are at 300 K, without spin–orbit coupling. The plasma frequency is Drude's, unscreened. All electrons are taken to have one mean free path λ, which isn't calculated. Correlations that make electrons heavier are left out."], "structure": {"cell": {"a": 2.853, "b": 3.884, "c": 8.425}, "sites": [["Ta", "1a", 0, 0, 0], ["Nb", "1h", 0.5, 0.5, 0.5], ["Pd", "2q", 0, 0, 0.3333], ["Pd", "2t", 0.5, 0.5, 0.1651]], "relaxed_in": "r²SCAN", "starting_structure": "a calculated one from the Open Quantum Materials Database"}, "values": {"plasma_frequency_eV": 5.57, "rms_fermi_velocity_1e5_m_per_s": 5.63, "resistivity_times_mean_free_path_1e-16_ohm_m2": 9.4, "lowest_plasma_frequency_eV": 3.94, "highest_plasma_frequency_eV": 6.59, "resistivity_times_mean_free_path_along_best_axis_1e-16_ohm_m2": 6.7, "resistivity_times_mean_free_path_along_worst_axis_1e-16_ohm_m2": 18.3}, "ground_state": {"method": "r²SCAN", "program": "dft", "energy_above_hull_meV_per_atom": 1, "magnetic_order": "none"}, "notes_on_the_results": {"notes": ["The plasma frequency is 6.59 eV along a, 5.83 along b and 3.94 along c, with a root mean square of 5.57. On their own k-mesh, these sums have 0.58 states per eV and atom at the Fermi level.", "The resistivity times λ is 6.70 × 10⁻¹⁶ Ω m² along a, 8.69 along b and 18.3 along c, with a harmonic mean of 9.40."]}, "run_times": {"this_property": ["r²SCAN single point with band energies, 2 runs (6 atoms, 480 k-points): 17 s (bands at 150 k-points) and 20 s (bands at 320 k-points) on 4 vCPUs (AMD EPYC).", "r²SCAN single point with band energies (6 atoms, 480 k-points, bands at 371 k-points): 9 s on 16 vCPUs (AMD EPYC).", "BoltzTraP2, band interpolation and Boltzmann transport, 2 runs (6 atoms, 8 bands): 10 s (150 irreducible k-points) and 10 s (371 irreducible k-points) on 4 vCPUs (AMD EPYC).", "Together these used 6.2 vCPU-minutes."]}}